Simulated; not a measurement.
{"formula": "MgGa2SnAs4", "space_group": "I-42m", "property": "point defect", "of": {"defect": "As vacancy"}, "method": {"name": "r²SCAN+rVV10 supercell at one k-point, searched from several starting structures in PBEsol, corrected for its size, and set against HSE06's band edges", "program": "VASP 6.6.1, with our DFT code for the band edges and the permittivity, and pydefect 0.10.1 for the correction", "known_error": "Seven anion vacancies' levels were 0.6 eV from measured ones on average; formation energies were 0.5 eV off for Schottky and Frenkel pairs, nearly all in halides, and a like calculation of neutral oxygen vacancies was 0.8 eV off."}, "notes": ["Charges from +3 to −3 were calculated, in a supercell of 48 atoms whose images lie 10.9 Å apart. There, at one mean-value k-point, away from Γ, VASP relaxed 19 defect structures with PBEsol, and then, with r²SCAN+rVV10, the best at each charge that the defect held. A relaxation stops, often at its first step in the second functional, once it is predicted to gain under 4 meV more in the first or 8 meV in the second, and that gain is counted. One that runs out of steps may have up to 50 meV left. The size correction (after Kumagai and Oba) uses a static permittivity of 13.2 to 13.4 by axis.", "The remaining notes are on the crystal's structure and ground state.", "With spin–orbit coupling a gap in r²SCAN+rVV10 is usually too narrow, so it needn't be nearer the real one than the gap without."], "caution": "Some of these results are doubtful; see the notes after them.", "structure": {"cell": {"a": 5.819, "c": 11.735}, "sites": [["Mg", "2a", 0, 0, 0], ["Ga", "4d", 0, 0.5, 0.25], ["Sn", "2b", 0, 0, 0.5], ["As", "8i", 0.2471, 0.2471, 0.1333]], "relaxed_in": "r²SCAN+rVV10", "starting_structure": "a calculated one from the Alexandria database"}, "values": {"host_band_gap_eV": 1.17, "stable_charges": [1, 0, -1], "transition_levels": [{"charges": "+1/0", "above_valence_band_eV": 0.86, "below_conduction_band_eV": 0.31}, {"charges": "0/-1", "above_valence_band_eV": 0.91, "below_conduction_band_eV": 0.26}], "formation_energy_with_fermi_level_at_valence_band_top_eV": {"+3": 2.35, "+2": 1.94, "+1": 1.42, "0": 2.28, "-1": 3.19, "-2": 4.52, "-3": 6.12}, "formation_energy_with_fermi_level_in_mid_gap_eV": 2.01, "growth_for_these_energies": {"favours_the_defect": "most", "chemical_potentials_from_elements_at_0_K_eV": {"As": -0.23}, "in_equilibrium_with": ["the phases into which the crystal would decompose, in its place", "elemental Sn", "solid MgSnAs₂ from the Materials Project", "solid Mg₃As₂ from the Materials Project"]}, "opposite_growth": {"chemical_potentials_from_elements_at_0_K_eV": {"As": -0.03}, "in_equilibrium_with": ["the phases into which the crystal would decompose, in its place", "solid MgSnAs₂ from the Materials Project", "solid MgAs₄ from the Materials Project", "solid SnAs₃ (structure by analogy)"], "adds_to_formation_energy_eV": 0.2}, "unpaired_electrons": {"+1": 0, "0": 1, "-1": 0}, "capture_of_a_carrier": {"charge_before": 0, "captures": "hole", "zero_phonon_line_eV": 0.86, "relaxation_energy_eV": 0.49, "mean_phonon_energy_meV": 14, "huang_rhys_factor": 34.8, "classical_barrier_to_nonradiative_capture_eV": 0.07, "emission_peak_if_radiative_eV": null, "emission_width_at_300_K_eV": null}}, "ground_state": {"method": "r²SCAN+rVV10", "program": "our DFT code", "energy_above_hull_meV_per_atom": 24, "magnetic_order": "none"}, "notes_on_the_results": {"notes": ["Aligned by the mean electrostatic potential, HSE06's valence-band top lies 0.17 eV below r²SCAN+rVV10's, and its conduction-band bottom 0.19 eV above r²SCAN+rVV10's, whose gap is 0.81 eV with the supercell's settings. These values leave out spin–orbit coupling, which narrows the ground state's gap by 0.10 eV. Unless it is said below, a deep level stays put while those edges move, so its depth changes by that edge's shift.", "At a charge of +1, its 2 nearest Ga (at first 2.47 Å away) move about 0.55 Å outwards, its nearest Mg (at first 2.57 Å away) moves about 0.35 Å inwards, and its nearest Sn (at first 2.60 Å away) moves about 0.5 Å inwards. At a charge of 0, with one unpaired electron and 37% of the atoms' spin on one Ga, its 2 nearest Ga (at first 2.47 Å away) move by up to 0.5 Å outwards, its nearest Mg (at first 2.57 Å away) moves about 0.55 Å inwards, and its nearest Sn (at first 2.60 Å away) moves about 0.45 Å inwards. At a charge of −1, its 2 nearest Ga (at first 2.47 Å away) move about 0.25 Å inwards, its nearest Mg (at first 2.57 Å away) moves about 0.65 Å inwards, and its nearest Sn (at first 2.60 Å away) moves about 0.3 Å inwards.", "These energies put the crystal 24 meV per atom above its competing phases of other formulas, which is within the functional's error, so it is taken as level with them, which narrows the chemical potentials' range or fixes them.", "At a charge of 0 the defect can capture a hole from the valence-band top, which frees 0.86 eV. The atoms then move, by 5.7 amu^½ Å in mass-weighted distance, and give 0.49 eV to phonons, so the emission peaks at 0.37 eV. Of that relaxation, 0.03 eV is the correction for the cell's size, mostly for the ions' polarisation beyond it. The motion and its forces are only those within the cell. By the forces that set off that motion, the phonons' mean energy is 14 meV, and so the Huang–Rhys factor is 35. That makes the band 0.20 eV wide at half its height in the cold, and 0.38 eV at 300 K. The two states' parabolas cross 0.07 eV up, which is the classical barrier to capture without light. Any error in HSE06's gap passes into these energies. Stiff modes rule the phonons' mean energy, so the Huang–Rhys factor is a lower bound. By these energies so much of what the capture frees goes to phonons that it would hardly give light, so its peak and width are only for information. In our tests in GaN, this method's emission peaks were 0.15 to 0.9 eV too low.", "The size correction reaches 1.6 eV, so the energy at a charge of −3 is less sure. The charge 0 is stable by only 0.03 eV, which is within this method's error, so it may not be stable at all.", "The remaining notes are on the crystal's structure and ground state.", "At its size, the gap in r²SCAN+rVV10 is typically 20 to 40% too narrow, by our tests, and can be under half the real one."]}, "run_times": {"this_property": ["Our DFT code, r²SCAN single point, 2 runs (8 atoms): 5 s (75 k-points) and 13 s (200 k-points) on 4 vCPUs (Intel Xeon).", "Our DFT code, r²SCAN single point with band energies, 3 runs (8 atoms): from 6 s (5×5×5 k-mesh, bands at 4 k-points) to 12 s (147 k-points, bands at 70 k-points) on 4 vCPUs, summing to 28 s.", "Our DFT code, HSE06 single point with band energies (8 atoms, 75 k-points, bands at 1 k-point): 58 s on 16 vCPUs (Intel Xeon).", "Our DFT code, r²SCAN DFPT Γ-point phonons, permittivity and Born charges with their ground state (8 atoms, 147 k-points, further k-points of its own for the field's response): 62 s on 16 vCPUs (AMD EPYC).", "pydefect, finite-size charge corrections, 24 runs: 2 to 3 s each on 4 vCPUs, summing to 57 s.", "Its runs, timed or not, include those on the perfect crystal, and any on an element, but not those behind its hull of competing phases."]}}